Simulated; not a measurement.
{"formula": "InN", "space_group": "P6_3mc", "property": "relaxed structure and ground state", "method": {"name": "r²SCANh", "program": "dft", "in_general": "The crystal is relaxed with density functional theory in a plane-wave PAW code, using r²SCANh, a hybrid of r²SCAN with a tenth of exact exchange, with spin. DFT starts from a learned potential's guess (PET-MAD or PET-OMat) where that lies near the starting structure, and from the starting structure too where the guess goes far. A few collinear magnetic orders are tried wherever a moment survives, and the relaxation keeps the starting symmetry unless such an order lowers it. All this is at 0 K, for perfectly ordered crystals, without zero-point energy, spin–orbit coupling, a Hubbard U or long-range dispersion forces. Here r²SCAN relaxes each crystal first and searches its magnetic orders. r²SCANh then relaxes it again on a coarser k-mesh, and its energy is corrected to the usual mesh by the change that r²SCAN shows between the two. That leaves an error of about 2 meV per atom in an insulator, and up to 20 in a metal. Where both functionals give a crystal no moments and a gap of over 0.15 eV, and r²SCAN shows that the coarser mesh displaces its structure, that is corrected in the same way."}, "values": {"volume_Å3_per_atom": 15.44, "density_g_per_cm3": 6.93, "formation_energy_eV_per_atom": -0.098, "band_gap_eV": 0.62, "least_direct_gap_eV": 0.62, "magnetic_order": "none"}, "structure": {"cell": {"a": 3.537, "c": 5.7}, "sites": [["In", "2b", "1/3", "2/3", 0], ["N", "2b", "1/3", "2/3", 0.3796]], "relaxed_in": "r²SCANh", "starting_structure": "a measured one from the Crystallography Open Database", "before_relaxation": {"space_group": "P6_3mc", "cell": {"a": 3.533, "c": 5.693}, "sites": [["In", "2b", "1/3", "2/3", 0], ["N", "2b", "1/3", "2/3", 0.375]]}}, "measured": ["Measured at an unlisted temperature: a = 3.533 Å and c = 5.693 Å (Juza and Hahn, Zeitschrift für anorganische und allgemeine Chemie, 1938; COD 1010169). Cells that old were often given in kX units, and so may be 0.2% too short. The relaxed volume is 0.3% larger. In the measured cell, the relaxed fractional coordinates put every atom within 0.02 Å of its measured place."], "notes_on_the_results": {"notes": ["Relaxed InN: space group P6_3mc, 4 atoms in the primitive cell, 15.44 Å³ per atom, 6.93 g/cm³", "Neighbours: In has 4 N (3 at 2.15 and 1 at 2.16 Å) [InN₄ tetrahedron]. N has 4 In (3 at 2.15 and 1 at 2.16 Å). The shortest In–In distance is 3.51 Å.", "Formation energy: −0.098 eV per atom, from tetragonal In (space group I4/mmm) and N₂ molecules.", "Magnetism: no moments.", "r²SCAN had relaxed the crystal to 15.59 Å³ per atom.", "Band gap (r²SCANh): 0.62 eV, direct, at Γ. On this structure r²SCAN's gap is 0.09 eV, and direct."]}, "run_times": {"this_calculation": ["r²SCAN single point, 5 runs (4 atoms): from 2 s (600 k-points, light settings) to 11 s (4,332 k-points) on 4 vCPUs (Intel Xeon), summing to 27 s.", "r²SCAN relaxation (4 atoms, 847 k-points, 4 steps): 13 s on 4 vCPUs (Intel Xeon).", "r²SCAN relaxation (4 atoms, 4,332 k-points, 2 steps): 10 s on 16 vCPUs (Intel Xeon).", "r²SCANh relaxation (4 atoms, 486 k-points, 4 steps): 2.9 min on 16 vCPUs (Intel Xeon).", "r²SCAN single point with band energies, 2 runs (4 atoms, 847 k-points): 9 s (bands at 300 k-points) and 9 s (bands at 3 k-points) on 4 vCPUs (Intel Xeon).", "r²SCANh single point (4 atoms, 320 k-points): 16 s on 16 vCPUs (Intel Xeon).", "r²SCANh single point with band energies (4 atoms, 320 k-points, bands at 3 k-points): 13 s on 16 vCPUs (Intel Xeon).", "Together these used 61 vCPU-minutes."]}}